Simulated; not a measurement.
{"material": "amorphous SiO₂/largely crystalline HfO₂ with an oxide layer of 75% In and 25% Lu", "family": "dipole layers between amorphous silica and largely crystalline hafnia", "design": {"dopant": "In", "codopant": "Lu", "share": 25}, "added_cations_1e14_per_cm2": {"In": 5.44, "Lu": 1.81}, "method": "Learned potentials made this structure. NEP89 quenched the two films, and PET-MAD relaxed them, and then, with every mass set to 25 u, melted the middle of the stack at 5000 K, held it at 3200 K for 4.5 ps, cooled it to 1400 K in 9 ps and then to 100 K, and relaxed it. r²SCAN at 500 eV (PAW, Γ point, dipole correction) then relaxed it for up to 12 steps, towards 0.12 eV/Å. Atoms tagged 0 stayed where the potentials put them, and those tagged 2 moved as one body. The undoped stacks' and crystalline oxides' values were calculated beforehand in the DFT code, with the same PAW files. A threshold shift is the vacuum step of a blank, which is the same stack with a layer of HfO₂, less this stack's.", "check_against_measurements": "This method missed its check: for six elements, differences between mean shifts were 0.32 V off, where 0.25 was allowed and predicting no change gives 0.44. That supports a large change's direction, and not its size. The other quantities are unchecked. No measured shift was compared for In. No measured shift was compared for Lu.", "limits": "There is no silicon channel, gate metal or fixed charge, and the layer was put at the interface by hand. The potentials have no explicit long-range electrostatics. PET-MAD's energies favour large dipoles more than r²SCAN's do, so it probably exaggerates differences between layers. The slab's free faces can set its gap. The melt's height is fixed by an assumed volume for each oxide, which the added thickness mostly repeats.", "note": "This is one small glass. Its step scatters from glass to glass by 0.6 to 1.2 V, depending on the layer, so only the mean of many is a prediction. A state's shares are as the DFT code divides it among the atoms, and another division would give other shares.", "zero_of_the_shifts": "The blank only adds HfO₂ to HfO₂, which should shift nothing, yet its vacuum step lies 0.26 ± 0.05 V from that of the stack with no layer, for an unknown cause. So the zero of these shifts is unsure by about that much, and those from the blank were mostly more negative than the measured ones. This layer's mean shift is negative from the blank and positive from the stack with no layer, so the calculation doesn't show which way it moves a threshold.", "threshold_shift_of_all_cells_V": {"mean": -0.205, "standard_error": 0.072, "cells": 127, "mean_from_the_stack_with_no_layer": 0.057}, "r2SCAN": {"vacuum_step_hafnia_less_silica_eV": -1.578, "slab_gap_eV": 2.682, "highest_filled_state_shares": {"O": 0.94, "Si": 0.0, "Hf": 0.02, "In": 0.02, "Lu": 0.02}, "lowest_empty_state_shares": {"O": 0.53, "Si": 0.04, "Hf": 0.03, "In": 0.4, "Lu": 0.0}, "threshold_shift_V": 0.034, "largest_force_left_eV_per_angstrom": 0.079, "dopants": {"In": {"effective_coordination_number": 4.55, "oxygen_bond_angstrom": 2.111, "share_of_its_oxygens_on_Si": 0.29, "share_of_its_oxygens_on_Hf": 0.71}, "Lu": {"effective_coordination_number": 5.22, "oxygen_bond_angstrom": 2.172, "share_of_its_oxygens_on_Si": 0.5, "share_of_its_oxygens_on_Hf": 0.67}}, "Si_O_Si_bridges": 42, "oxygens_on_one_Si": 12, "O_O_bonds": 0}, "structure_from_the_learned_potentials": {"cell_angstrom": [10.5, 10.5, 29.0], "elements": "O Si Si Si O O O Si O O O O O O O Si O O Si Si O O Si O O Si O O Si O Si O Si O Si O O O Si O O O O O Si Si O O O Si O O O O Si O O Si O O O O O Si O Si O Si Si Si O O O O O Hf O Hf O O Hf Hf Hf Hf Hf O O O Hf O O O O Hf O Hf O O O O O O O O O O O O O Hf O Hf Hf O Hf Hf O O O O Hf Hf O O O Hf O O Hf O Hf Hf Hf O O O Hf O O O O Hf O O In O O O Lu O In O O In O In O O Lu O O In O In", "tags": "11101010011010101100010010001110100001111110111101101010100001010011101011112111111121212122222122121222122212212221111121112221112222112212212111111111111111111111", "positions_angstrom": [[7.499, 3.117, 13.187], [5.922, 9.819, 10.002], [1.523, 7.358, 11.813], [6.634, 8.382, 7.403], [3.77, 1.728, 11.291], [3.826, 2.789, 8.718], [5.171, 0.06, 16.114], [9.465, 2.589, 8.171], [0.504, 2.255, 7.707], [7.091, 10.145, 11.098], [0.749, 7.695, 10.45], [0.215, 10.23, 7.664], [4.818, 8.906, 10.719], [9.564, 5.928, 5.983], [5.25, 0.642, 9.419], [0.152, 10.073, 6.029], [0.418, 2.183, 12.128], [6.902, 5.04, 11.555], [8.408, 1.641, 5.734], [4.251, 2.934, 7.178], [5.741, 6.997, 7.405], [4.13, 4.398, 12.757], [5.97, 5.375, 7.326], [7.142, 5.053, 6.262], [8.643, 5.634, 13.368], [5.689, 0.572, 5.996], [8.088, 7.968, 6.86], [10.138, 7.206, 8.294], [10.372, 1.381, 10.836], [0.759, 7.135, 13.171], [5.998, 4.569, 10.301], [8.391, 1.663, 7.369], [3.908, 5.69, 11.835], [6.766, 9.087, 8.845], [2.854, 0.858, 6.042], [1.548, 0.157, 5.37], [4.211, 0.313, 5.326], [1.122, 0.874, 9.903], [9.879, 7.979, 9.706], [7.695, 2.932, 15.81], [4.644, 5.446, 10.419], [9.542, 0.19, 11.604], [2.384, 6.021, 11.481], [4.683, 4.481, 6.879], [8.596, 9.6, 10.858], [4.093, 8.727, 12.158], [4.545, 7.126, 12.553], [9.428, 2.254, 9.791], [3.076, 2.492, 6.117], [7.858, 2.128, 14.431], [8.768, 7.955, 11.022], [6.43, 4.784, 8.761], [9.336, 9.504, 9.401], [9.149, 4.119, 7.774], [7.342, 4.761, 13.102], [2.651, 0.53, 7.652], [2.507, 8.658, 11.973], [9.586, 7.378, 6.76], [9.504, 0.503, 5.335], [8.792, 3.213, 5.335], [6.974, 1.133, 5.145], [5.844, 2.964, 10.444], [6.045, 9.573, 6.49], [4.597, 2.029, 9.952], [5.433, 1.809, 7.032], [8.686, 4.574, 6.28], [2.854, 0.594, 17.127], [6.594, 10.114, 15.392], [0.42, 1.941, 13.746], [1.196, 0.878, 8.286], [10.279, 0.306, 17.826], [10.424, 8.464, 5.863], [8.32, 2.992, 19.984], [1.528, 10.428, 19.659], [1.4, 2.59, 20.199], [8.358, 6.991, 18.297], [10.123, 1.309, 22.04], [3.186, 3.892, 19.781], [6.624, 0.746, 18.491], [4.526, 10.406, 19.273], [4.766, 1.324, 17.837], [10.273, 3.979, 19.713], [10.156, 9.385, 19.67], [6.635, 9.53, 19.705], [6.623, 5.088, 23.428], [7.044, 5.352, 18.527], [4.875, 9.04, 23.793], [4.873, 2.571, 20.216], [4.875, 7.672, 22.322], [0.801, 6.254, 16.464], [3.119, 3.837, 21.842], [6.623, 6.556, 22.034], [10.127, 3.837, 21.845], [10.123, 5.086, 23.431], [3.121, 1.308, 22.037], [6.406, 3.818, 19.676], [4.87, 3.79, 23.793], [1.376, 9.036, 23.794], [9.96, 8.208, 18.078], [10.122, 6.556, 22.038], [3.142, 2.722, 18.179], [1.375, 3.79, 23.805], [1.372, 0.979, 23.855], [8.373, 0.983, 23.854], [8.04, 6.216, 16.396], [8.37, 6.234, 23.852], [6.63, 3.835, 21.845], [4.874, 0.981, 23.847], [4.932, 8.056, 20.252], [4.874, 2.422, 22.321], [6.631, 9.085, 21.839], [1.429, 1.472, 18.375], [1.373, 7.671, 22.319], [1.372, 6.233, 23.852], [8.374, 7.673, 22.32], [1.412, 7.417, 15.066], [0.9, 3.267, 14.466], [3.372, 8.384, 14.935], [4.735, 5.14, 19.713], [1.273, 7.938, 20.197], [10.123, 10.333, 23.425], [3.103, 9.054, 19.742], [6.334, 5.174, 14.376], [1.611, 5.029, 19.427], [3.125, 6.557, 22.038], [6.626, 10.336, 23.424], [10.125, 9.086, 21.838], [8.325, 7.982, 20.178], [2.985, 10.331, 15.252], [6.632, 8.208, 18.187], [1.372, 2.424, 22.329], [8.375, 2.426, 22.327], [3.122, 10.333, 23.424], [8.378, 3.791, 23.804], [8.512, 10.5, 19.881], [10.285, 2.78, 18.118], [3.122, 5.085, 23.429], [6.627, 1.307, 22.034], [3.718, 1.98, 14.608], [4.875, 6.233, 23.855], [8.377, 9.04, 23.795], [6.73, 4.665, 16.491], [3.122, 9.085, 21.837], [9.868, 8.337, 14.921], [8.301, 7.211, 14.572], [1.454, 9.254, 16.042], [7.948, 10.44, 16.206], [5.107, 5.829, 16.648], [4.746, 6.828, 14.797], [3.115, 7.71, 18.264], [2.811, 3.892, 14.311], [9.655, 5.693, 19.076], [9.378, 1.516, 14.291], [4.862, 1.497, 12.988], [6.566, 8.569, 14.812], [8.523, 1.447, 18.22], [2.878, 5.866, 14.752], [5.918, 3.149, 17.775], [10.092, 10.182, 15.71], [4.423, 9.939, 13.189], [1.216, 0.621, 14.303], [1.149, 6.756, 18.354], [6.734, 0.889, 14.175], [5.009, 6.806, 18.477]]}, "structure_after_r2SCAN": {"cell_angstrom": [10.5, 10.5, 29.0], "elements": "O Si Si Si O O O Si O O O O O O O Si O O Si Si O O Si O O Si O O Si O Si O Si O Si O O O Si O O O O O Si Si O O O Si O O O O Si O O Si O O O O O Si O Si O Si Si Si O O O O O Hf O Hf O O Hf Hf Hf Hf Hf O O O Hf O O O O Hf O Hf O O O O O O O O O O O O O Hf O Hf Hf O Hf Hf O O O O Hf Hf O O O Hf O O Hf O Hf Hf Hf O O O Hf O O O O Hf O O In O O O Lu O In O O In O In O O Lu O O In O In", "tags": "11101010011010101100010010001110100001111110111101101010100001010011101011112111111121212122222122121222122212212221111121112221112222112212212111111111111111111111", "positions_angstrom": [[7.514, 3.284, 13.176], [5.972, 9.894, 9.99], [1.558, 7.571, 11.754], [6.634, 8.382, 7.403], [3.761, 1.738, 11.273], [3.826, 2.789, 8.718], [5.17, 0.268, 16.09], [9.465, 2.589, 8.171], [0.504, 2.255, 7.707], [7.131, 10.121, 11.121], [0.857, 7.952, 10.357], [0.215, 10.23, 7.664], [4.776, 9.08, 10.673], [9.564, 5.928, 5.983], [5.421, 0.785, 9.441], [0.152, 10.073, 6.029], [0.405, 2.289, 12.069], [6.95, 5.186, 11.524], [8.408, 1.641, 5.734], [4.251, 2.934, 7.178], [5.741, 6.997, 7.405], [4.149, 4.592, 12.687], [5.97, 5.375, 7.326], [7.142, 5.053, 6.262], [8.686, 5.778, 13.358], [5.689, 0.572, 5.996], [8.088, 7.968, 6.86], [10.138, 7.206, 8.294], [10.38, 1.413, 10.82], [0.756, 7.287, 13.08], [6.002, 4.692, 10.313], [8.391, 1.663, 7.369], [3.949, 5.905, 11.788], [6.766, 9.087, 8.845], [2.854, 0.858, 6.042], [1.548, 0.157, 5.37], [4.211, 0.313, 5.326], [1.126, 0.884, 9.901], [9.931, 8.062, 9.664], [7.715, 3.108, 15.813], [4.709, 5.658, 10.384], [9.588, 0.204, 11.602], [2.441, 6.255, 11.406], [4.683, 4.481, 6.879], [8.639, 9.612, 10.863], [4.112, 8.936, 12.142], [4.584, 7.33, 12.519], [9.414, 2.256, 9.783], [3.076, 2.492, 6.117], [7.884, 2.312, 14.423], [8.873, 7.974, 11.014], [6.43, 4.784, 8.761], [9.295, 9.554, 9.365], [9.149, 4.119, 7.774], [7.375, 4.926, 13.073], [2.651, 0.53, 7.652], [2.521, 8.868, 12.022], [9.586, 7.378, 6.76], [9.504, 0.503, 5.335], [8.792, 3.213, 5.335], [6.974, 1.133, 5.145], [5.769, 3.108, 10.552], [6.045, 9.573, 6.49], [4.618, 2.095, 9.97], [5.433, 1.809, 7.032], [8.686, 4.574, 6.28], [2.812, 0.817, 17.078], [6.598, 10.322, 15.386], [0.448, 2.14, 13.689], [1.196, 0.878, 8.286], [10.249, 0.516, 17.756], [10.424, 8.464, 5.863], [8.236, 3.22, 19.931], [1.457, 10.671, 19.595], [1.303, 2.833, 20.116], [8.27, 7.225, 18.251], [10.016, 1.564, 21.96], [3.092, 4.151, 19.702], [6.531, 1.017, 18.465], [4.449, 10.629, 19.221], [4.691, 1.572, 17.797], [10.163, 4.193, 19.625], [10.087, 9.626, 19.578], [6.544, 9.771, 19.629], [6.516, 5.342, 23.348], [6.992, 5.567, 18.481], [4.768, 9.294, 23.713], [4.767, 2.804, 20.131], [4.768, 7.926, 22.243], [0.779, 6.469, 16.354], [3.012, 4.092, 21.763], [6.516, 6.81, 21.954], [10.02, 4.092, 21.766], [10.016, 5.341, 23.351], [3.014, 1.563, 21.957], [6.328, 4.021, 19.594], [4.764, 4.045, 23.713], [1.269, 9.291, 23.714], [9.875, 8.432, 17.992], [10.015, 6.811, 21.958], [3.062, 2.972, 18.102], [1.268, 4.044, 23.725], [1.266, 1.234, 23.775], [8.266, 1.238, 23.774], [8.018, 6.434, 16.348], [8.263, 6.489, 23.772], [6.523, 4.09, 21.765], [4.767, 1.236, 23.767], [4.832, 8.276, 20.178], [4.767, 2.676, 22.242], [6.524, 9.34, 21.76], [1.362, 1.711, 18.311], [1.266, 7.926, 22.24], [1.265, 6.488, 23.772], [8.267, 7.928, 22.24], [1.44, 7.61, 14.97], [0.926, 3.5, 14.343], [3.405, 8.598, 14.891], [4.659, 5.364, 19.619], [1.179, 8.175, 20.115], [10.016, 10.588, 23.346], [3.019, 9.286, 19.662], [6.353, 5.35, 14.33], [1.51, 5.262, 19.351], [3.018, 6.812, 21.958], [6.519, 10.591, 23.344], [10.018, 9.34, 21.759], [8.222, 8.211, 20.108], [2.994, 10.537, 15.218], [6.54, 8.449, 18.111], [1.266, 2.679, 22.249], [8.268, 2.68, 22.247], [3.016, 10.587, 23.344], [8.272, 4.046, 23.724], [8.432, 10.718, 19.744], [10.202, 2.996, 18.026], [3.015, 5.34, 23.349], [6.52, 1.562, 21.955], [3.77, 2.214, 14.587], [4.768, 6.488, 23.775], [8.27, 9.294, 23.716], [6.718, 4.878, 16.441], [3.016, 9.339, 21.758], [9.893, 8.57, 14.796], [8.36, 7.384, 14.525], [1.466, 9.446, 15.979], [7.951, 10.671, 16.216], [5.092, 6.024, 16.582], [4.805, 7.077, 14.754], [3.029, 7.936, 18.188], [2.843, 4.113, 14.253], [9.584, 5.92, 18.991], [9.412, 1.724, 14.276], [4.897, 1.698, 12.959], [6.605, 8.78, 14.811], [8.434, 1.639, 18.016], [2.926, 6.091, 14.671], [5.852, 3.378, 17.686], [10.119, 10.38, 15.646], [4.494, 10.132, 13.168], [1.254, 0.84, 14.265], [1.063, 6.979, 18.26], [6.764, 1.076, 14.171], [4.92, 7.035, 18.394]]}, "run_times": ["melt and quench of 2 cells with the learned potential PET-MAD, 64 runs (164 atoms): 2,206 to 5,253 s each on 4 vCPUs (AMD EPYC, Intel Xeon).", "r²SCAN relaxation, 128 runs (164 atoms): 121 to 874 s each on 16 vCPUs (AMD EPYC, Intel Xeon).", "HSE06 single point, 4 runs (164 atoms): 380 to 559 s each on 16 vCPUs (AMD EPYC)."]}